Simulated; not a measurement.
{"formula": "Hf2AuAl3", "space_group": "R-3m", "property": "magnetic moments under pressure", "method": {"name": "r²SCAN, from cells of slightly less and more volume with the shape and atoms relaxed, at 0 K", "program": "dft", "known_error": "In our tests of r²SCAN on three strongly magnetic metals, the net moment's fall with pressure was within 12% of the measured one in two of them, but three times too small in YFe₂, and in 29 crystals whose d ln m/d ln V was 1 or more, another meta-GGA found no magnetic order in half, and typically differed by a factor of two in the rest."}, "notes": ["The values leave out spin–orbit coupling."], "caution": "The crystal's structure or ground state is in some doubt; see the notes after the results.", "structure": {"cell": {"a": 5.302, "c": 12.744}, "sites": [["Hf", "6c", 0, 0, 0.3768], ["Au", "3a", 0, 0, 0], ["Al", "9d", 0.5, 0, 0.5]], "relaxed_in": "r²SCAN", "starting_structure": "a calculated one from the Materials Project"}, "values": {"log_moment_slope_with_log_volume": 0.99, "hydrostatic_bulk_modulus_GPa": 141}, "ground_state": {"method": "r²SCAN", "program": "dft", "energy_above_hull_meV_per_atom": 0, "magnetic_order": "ferromagnetic"}, "notes_on_the_results": {"notes": ["With 2% less and more volume (steps of 0.02 in ln V), and the shape and atoms relaxed, in the same magnetic order, the pressure changes by +2.94 and −2.70 GPa, which is a bulk modulus of 141 GPa. Each 1% of volume changes a by 0.35% and c by 0.29%.", "The integral of the spin density's size, which is 0.13 μB per atom, changes by −1.96% when squeezed and by +2.02% when stretched, so d ln m/d ln V is 0.99. The net moment changes by −0.009 and +0.009 μB per formula unit.", "The remaining notes are on the crystal's structure and ground state.", "DFT often gives a metal weak moments that the real one lacks, so this one's may not be real."]}, "run_times": {"this_property": ["r²SCAN relaxation in a fixed cell, 5 runs (6 atoms, 1,024 k-points, spin-polarised): from 13 s (1 step) to 19 s (2 steps) on 16 vCPUs (AMD EPYC), summing to 79 s."]}}